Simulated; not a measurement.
{"formula": "MgVO2", "space_group": "Fd-3m", "property": "infrared spectrum", "method": {"name": "r²SCAN+U (U = 1 eV on V), from the harmonic vibrations at Γ and the Born charges, with those charges from Berry phases, and with the electronic permittivity in HSE06", "program": "dft", "known_error": "In our tests of r²SCAN on 200 measured infrared and Raman lines of 41 crystals, half of the frequencies were within 1.6% and nine in ten within 7%, soft ones worst, but no intensity was compared with a measurement; none of those tests was on a magnet."}, "notes": ["In our tests HSE06's electronic permittivity was 5% below the measured one in MnO, and 7 to 25% below PBEsol+U's in four oxides.", "By symmetry, the optical modes are A1g + Eg + 2T2g, seen in Raman spectra alone; 5T1u, seen in infrared spectra alone; and 3A2u + 3Eu + T1g + 3T2u, seen in neither.", "Only a few kinds of bond are examined in naming a mode's motion, so it may also stretch others.", "The magnetic order has less symmetry than the atoms, and the modes are averaged over its domains, so any splitting that it causes is left out.", "The lines are at their harmonic, transverse frequencies. Stability away from Γ wasn't calculated. Intensities are areas, averaged over directions and for a mole of the formula as it's written. A relative one has the largest as 100, and is null where symmetry forbids the line. Only the main shares of the kinetic energy are given.", "The remaining notes are on the crystal's structure and ground state.", "In our tests on oxides, the gap in r²SCAN with a U missed measured ones by 0.5 eV on average, and was about as often too wide as too narrow.", "r²SCAN+U can choose the wrong magnetic order, or give one to a crystal that really has none."], "caution": "Some of these results are doubtful; see the notes after them.", "structure": {"origin_choice": 2, "cell": {"a": 8.526}, "sites": [["Mg", "16c", 0, 0, 0], ["V", "16d", 0.5, 0.5, 0.5], ["O", "32e", 0.2459, 0.2459, 0.2459]], "relaxed_in": "r²SCAN+U (U = 1 eV on V)", "starting_structure": "a calculated one from the Open Quantum Materials Database"}, "values": {"infrared_active_lines": 5, "strongest_line_cm-1": 441, "its_intensity_km_per_mol": 1079, "total_intensity_km_per_mol": 2237, "highest_polar_longitudinal_frequency_cm-1": 657, "lines": [{"frequency_cm-1": 216, "symmetry": "T1u", "relative_intensity": 0, "raman_active": false, "kinetic_energy": "V 78%"}, {"frequency_cm-1": 237, "symmetry": "T2u", "relative_intensity": null, "raman_active": false, "kinetic_energy": "V 82%"}, {"frequency_cm-1": 258, "symmetry": "Eu", "relative_intensity": null, "raman_active": false, "kinetic_energy": "V 78%, Mg 22%"}, {"frequency_cm-1": 274, "symmetry": "T1u", "relative_intensity": 4, "raman_active": false, "kinetic_energy": "Mg 74%, V 23%"}, {"frequency_cm-1": 277, "symmetry": "T2u", "relative_intensity": null, "raman_active": false, "kinetic_energy": "Mg 87%"}, {"frequency_cm-1": 286, "symmetry": "A2u", "relative_intensity": null, "raman_active": false, "kinetic_energy": "V 92%"}, {"frequency_cm-1": 365, "symmetry": "Eu", "relative_intensity": null, "raman_active": false, "kinetic_energy": "Mg 76%, V 20%"}, {"frequency_cm-1": 398, "symmetry": "T1g", "relative_intensity": null, "raman_active": false, "kinetic_energy": "O 100%", "motion": "stretches V–O and Mg–O"}, {"frequency_cm-1": 404, "symmetry": "T2g", "relative_intensity": null, "raman_active": true, "kinetic_energy": "O 100%", "motion": "stretches V–O and Mg–O"}, {"frequency_cm-1": 409, "symmetry": "Eg", "relative_intensity": null, "raman_active": true, "kinetic_energy": "O 100%", "motion": "stretches V–O and Mg–O"}, {"frequency_cm-1": 435, "symmetry": "T1u", "relative_intensity": 94, "raman_active": false, "kinetic_energy": "Mg 66%, O 32%", "motion": "stretches Mg–O"}, {"frequency_cm-1": 441, "symmetry": "T1u", "relative_intensity": 100, "raman_active": false, "kinetic_energy": "O 48%, V 30%, Mg 21%", "motion": "stretches V–O and Mg–O"}, {"frequency_cm-1": 449, "symmetry": "A2u", "relative_intensity": null, "raman_active": false, "kinetic_energy": "Mg 81%, O 19%", "motion": "stretches Mg–O"}, {"frequency_cm-1": 453, "symmetry": "T2u", "relative_intensity": null, "raman_active": false, "kinetic_energy": "O 81%", "motion": "stretches V–O and Mg–O"}, {"frequency_cm-1": 472, "symmetry": "T1u", "relative_intensity": 9, "raman_active": false, "kinetic_energy": "O 74%, V 19%", "motion": "stretches V–O"}, {"frequency_cm-1": 485, "symmetry": "Eu", "relative_intensity": null, "raman_active": false, "kinetic_energy": "O 95%", "motion": "stretches V–O and Mg–O"}, {"frequency_cm-1": 540, "symmetry": "A2u", "relative_intensity": null, "raman_active": false, "kinetic_energy": "O 75%, Mg 17%", "motion": "stretches V–O"}, {"frequency_cm-1": 546, "symmetry": "T2g", "relative_intensity": null, "raman_active": true, "kinetic_energy": "O 100%", "motion": "stretches V–O and Mg–O"}, {"frequency_cm-1": 571, "symmetry": "A1g", "relative_intensity": null, "raman_active": true, "kinetic_energy": "O 100%", "motion": "stretches V–O and Mg–O"}]}, "ground_state": {"method": "r²SCAN+U", "program": "dft", "energy_above_hull_meV_per_atom": 3, "magnetic_order": "antiferromagnetic"}, "notes_on_the_results": {"notes": ["The second strongest line, at 435 cm⁻¹, is 94% as strong as the strongest, so a small error could make them change places.", "The Born charges, as means over directions and each element's atoms, are 2.22 for Mg, 1.76 for V and −1.99 for O. A flat surface's strongest phonon polariton, at which the permittivity is −1, lies at 620 cm⁻¹.", "The remaining notes are on the crystal's structure and ground state.", "The lowest calculated mixture of competing phases rests on the fitted energy of V, with which that metal's compounds are usually off by 0.1 eV for each of its atoms, and seldom by over 0.3. Alloys and other metal-rich compounds of V are left out in r²SCAN+U, and one of them might lower the mixture.", "In its magnetic order, a distortion shifts atoms by up to 0.03 Å, which is averaged out in the structure that is given."]}, "run_times": {"this_property": ["r²SCAN+U finite-difference Γ-point phonons with their ground state (32 atoms, 64 k-points, spin-polarised): 3.3 min on 16 vCPUs (AMD EPYC).", "r²SCAN+U single point with Berry-phase polarisation, 13 runs (32 atoms, 100 k-points, spin-polarised): 14 to 65 s each on 16 vCPUs (AMD EPYC), summing to 11 min.", "HSE06 single point (32 atoms, 18 k-points, spin-polarised): 37 s on 16 vCPUs (AMD EPYC).", "HSE06 DFPT permittivity and Born charges with their ground state (32 atoms, 18 k-points, further k-points of its own for the field's response, spin-polarised): 3.9 min on 32 vCPUs (AMD EPYC).", "Together these used 6.1 vCPU-hours."]}}